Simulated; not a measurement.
{"material": "amorphous Ta₀.₈Si₀.₂O₂.₄ on GaN", "family": "amorphous insulators on GaN and silicon carbide", "design": {"channel": "GaN", "host": "Ta", "guest": "Si", "share": 0.2, "nitrogen": 0}, "what": "one periodic stack of amorphous Ta₀.₈Si₀.₂O₂.₄ and GaN(0001), with two interfaces", "formula": "Ga120Ta24H18N120O81Si6", "method": "Quenched from the melt with the learned potential PET-MAD, and partly relaxed in r²SCAN with the channel's inner planes held. The barriers use this stack's line-up, HSE06 edges for the channel, and dielectric-dependent PBE0 edges for the vibrating glass. The channel is two mirrored halves, whose backs are capped with hydrogen and face each other across a gap.", "check_against_measurements": {"summary": "Barriers for holes were compared with 18 photoemission values from three groups, mostly of simple oxides on GaN. A change of insulator within one group's values was 0.63 eV off, against 1.03 eV for predicting no change, but among the metal oxides alone it was hardly better than predicting no change. Barriers for electrons failed the same check (1.6 eV off, no better than no change), and oxynitrides, the interface's own dipole and the other properties are unchecked.", "properties": {"barrier for holes": {"bar": "missed, with an error in a change of 0.63 eV, where 0.5 was allowed and predicting no change gives 1.03", "least_change_taken_as_resolved": "0.65 eV"}}, "failed": {"barrier for electrons": "an error in a change of 1.63 eV, against a bar of 0.50 and 1.60 for predicting no change"}}, "known_limit": "Against 12 measured cases on GaN and SiC, ten of this method's conduction edges were within about 0.8 eV, as often high as low. MgO's was about 3 eV too low, and that of an oxide of Al and Ti 1.5 eV too high. So a change in the barrier for electrons between insulators was no better than predicting none.", "caveats": ["By our own rule, a cell is partly crystallised if its cations' strongest Bragg peak is over half a perfect crystal's. Glassy ones have 0.15 to 0.4 of it, and some lie between.", "The hybrid's gaps of these glasses can miss those of real films by about 2 eV either way. Silica's is 9.9 eV against a measured 8.9 (Afanas'ev and Stesmans, 2000), and MgO's barriers on GaN are 2.3 eV for holes and 0.1 for electrons, against a measured 1.2 and 2.8 (Supardan and colleagues, 2019)."], "against_photoemission": "This very pair wasn't compared. In the check's Ta₂O₅ on GaN, the insulator's conduction edge over the channel's valence edge is 0.78 eV above one group's measured value, and the barrier for holes is 0.44 eV above one group's measured value. This design may miss by another amount.", "quench_ps": 13.8, "partly_crystallised": false, "strongest_bragg_peak_of_the_cations": 0.289, "barriers_ev": {"electrons": 1.32, "holes": 1.579}, "r2scan_gap_at_one_k_point_ev": 2.254, "largest_force_left_ev_angstrom": 0.067, "structure_from_learned_potential": {"lattice_angstrom": [[9.567, 5.524, 0.0], [-9.567, 5.524, 0.0], [0.0, 0.0, 45.948]], "sites_fractional": [["Ga", 0.998, 0.5015, 0.6066], ["Ga", 0.1662, 0.8348, 0.6096], ["Ga", 0.0058, 0.0008, 0.6112], ["Ga", 0.1458, 0.3246, 0.6125], ["Ga", 0.3324, 0.6697, 0.6135], ["Ga", 0.3314, 0.1625, 0.6095], ["Ga", 0.4914, 0.4933, 0.6119], ["Ga", 0.6676, 0.832, 0.6107], ["Ga", 0.4974, 0.9988, 0.6096], ["Ga", 0.6649, 0.333, 0.6082], ["Ga", 0.8312, 0.6674, 0.6107], ["Ga", 0.8322, 0.1662, 0.6143], ["N", 0.1705, 0.6701, 0.5961], ["N", 0.3316, 0.9984, 0.5955], ["N", 0.1666, 0.1696, 0.5976], ["N", 0.322, 0.4953, 0.6001], ["N", 0.5006, 0.8311, 0.5973], ["N", 0.4949, 0.331, 0.5959], ["N", 0.6595, 0.6601, 0.5974], ["N", 0.8367, 0.0016, 0.5982], ["N", 0.6659, 0.1653, 0.5966], ["N", 0.8295, 0.5021, 0.5956], ["N", 0.9988, 0.8334, 0.5958], ["N", 0.99, 0.3316, 0.5951], ["Ga", 0.1685, 0.6679, 0.554], ["Ga", 0.3333, 0.9998, 0.5536], ["Ga", 0.1665, 0.1672, 0.5546], ["Ga", 0.3311, 0.4993, 0.5557], ["Ga", 0.5, 0.8325, 0.5546], ["Ga", 0.4992, 0.3332, 0.5539], ["Ga", 0.6657, 0.6654, 0.5546], ["Ga", 0.8342, 0.0012, 0.5552], ["Ga", 0.6676, 0.1664, 0.5544], ["Ga", 0.8326, 0.5007, 0.5535], ["Ga", 0.9999, 0.8336, 0.5539], ["Ga", 0.9983, 0.332, 0.5537], ["N", 0.0, 0.5, 0.5402], ["N", 0.1667, 0.8333, 0.5402], ["N", 0.0, 0.0, 0.5402], ["N", 0.1667, 0.3333, 0.5402], ["N", 0.3333, 0.6667, 0.5402], ["N", 0.3333, 0.1667, 0.5402], ["N", 0.5, 0.5, 0.5402], ["N", 0.6667, 0.8333, 0.5402], ["N", 0.5, 0.0, 0.5402], ["N", 0.6667, 0.3333, 0.5402], ["N", 0.8333, 0.6667, 0.5402], ["N", 0.8333, 0.1667, 0.5402], ["Ga", 0.0, 0.5, 0.4976], ["Ga", 0.1667, 0.8333, 0.4976], ["Ga", 0.0, 0.0, 0.4976], ["Ga", 0.1667, 0.3333, 0.4976], ["Ga", 0.3333, 0.6667, 0.4976], ["Ga", 0.3333, 0.1667, 0.4976], ["Ga", 0.5, 0.5, 0.4976], ["Ga", 0.6667, 0.8333, 0.4976], ["Ga", 0.5, 0.0, 0.4976], ["Ga", 0.6667, 0.3333, 0.4976], ["Ga", 0.8333, 0.6667, 0.4976], ["Ga", 0.8333, 0.1667, 0.4976], ["N", 0.1667, 0.6667, 0.4837], ["N", 0.3333, 1.0, 0.4837], ["N", 0.1667, 0.1667, 0.4837], ["N", 0.3333, 0.5, 0.4837], ["N", 0.5, 0.8333, 0.4837], ["N", 0.5, 0.3333, 0.4837], ["N", 0.6667, 0.6667, 0.4837], ["N", 0.8333, 1.0, 0.4837], ["N", 0.6667, 0.1667, 0.4837], ["N", 0.8333, 0.5, 0.4837], ["N", 0.0, 0.8333, 0.4837], ["N", 1.0, 0.3333, 0.4837], ["Ga", 0.1667, 0.6667, 0.4411], ["Ga", 0.3333, 1.0, 0.4411], ["Ga", 0.1667, 0.1667, 0.4411], ["Ga", 0.3333, 0.5, 0.4411], ["Ga", 0.5, 0.8333, 0.4411], ["Ga", 0.5, 0.3333, 0.4411], ["Ga", 0.6667, 0.6667, 0.4411], ["Ga", 0.8333, 1.0, 0.4411], ["Ga", 0.6667, 0.1667, 0.4411], ["Ga", 0.8333, 0.5, 0.4411], ["Ga", 0.0, 0.8333, 0.4411], ["Ga", 1.0, 0.3333, 0.4411], ["N", 0.0, 0.5, 0.4271], ["N", 0.1667, 0.8333, 0.4271], ["N", 0.0, 0.0, 0.4271], ["N", 0.1667, 0.3333, 0.4271], ["N", 0.3333, 0.6667, 0.4271], ["N", 0.3333, 0.1667, 0.4271], ["N", 0.5, 0.5, 0.4271], ["N", 0.6667, 0.8333, 0.4271], ["N", 0.5, 0.0, 0.4271], ["N", 0.6667, 0.3333, 0.4271], ["N", 0.8333, 0.6667, 0.4271], ["N", 0.8333, 0.1667, 0.4271], ["Ga", 0.0, 0.5, 0.3845], ["Ga", 0.1667, 0.8333, 0.3845], ["Ga", 0.0, 0.0, 0.3845], ["Ga", 0.1667, 0.3333, 0.3845], ["Ga", 0.3333, 0.6667, 0.3845], ["Ga", 0.3333, 0.1667, 0.3845], ["Ga", 0.5, 0.5, 0.3845], ["Ga", 0.6667, 0.8333, 0.3845], ["Ga", 0.5, 0.0, 0.3845], ["Ga", 0.6667, 0.3333, 0.3845], ["Ga", 0.8333, 0.6667, 0.3845], ["Ga", 0.8333, 0.1667, 0.3845], ["N", 0.1667, 0.6667, 0.3706], ["N", 0.3333, 1.0, 0.3706], ["N", 0.1667, 0.1667, 0.3706], ["N", 0.3333, 0.5, 0.3706], ["N", 0.5, 0.8333, 0.3706], ["N", 0.5, 0.3333, 0.3706], ["N", 0.6667, 0.6667, 0.3706], ["N", 0.8333, 1.0, 0.3706], ["N", 0.6667, 0.1667, 0.3706], ["N", 0.8333, 0.5, 0.3706], ["N", 0.0, 0.8333, 0.3706], ["N", 1.0, 0.3333, 0.3706], ["H", 0.3333, 1.0, 0.3484], ["H", 0.1667, 0.1667, 0.3484], ["H", 0.3333, 0.5, 0.3484], ["H", 0.5, 0.8333, 0.3484], ["H", 0.6667, 0.6667, 0.3484], ["H", 0.6667, 0.1667, 0.3484], ["H", 0.8333, 0.5, 0.3484], ["H", 0.0, 0.8333, 0.3484], ["H", 1.0, 0.3333, 0.3484], ["Ga", 0.9942, 0.5031, 0.9992], ["Ga", 0.1664, 0.8316, 0.0014], ["Ga", 0.0012, 0.9994, 0.0007], ["Ga", 0.1678, 0.3349, 0.9998], ["Ga", 0.3266, 0.6647, 0.9995], ["Ga", 0.3357, 0.171, 0.0013], ["Ga", 0.4985, 0.5052, 0.0019], ["Ga", 0.6627, 0.8355, 0.0019], ["Ga", 0.4959, 0.001, 0.0011], ["Ga", 0.6636, 0.3394, 0.9999], ["Ga", 0.8296, 0.6675, 0.0002], ["Ga", 0.8275, 0.1648, 0.9982], ["N", 0.1618, 0.6627, 0.0149], ["N", 0.3304, 0.0012, 0.0145], ["N", 0.166, 0.1676, 0.0138], ["N", 0.3304, 0.5018, 0.0148], ["N", 0.4935, 0.8308, 0.0144], ["N", 0.5, 0.3401, 0.0152], ["N", 0.6663, 0.6714, 0.0149], ["N", 0.834, 0.0016, 0.0137], ["N", 0.6649, 0.1717, 0.0136], ["N", 0.8304, 0.5021, 0.0143], ["N", 0.9985, 0.8316, 0.014], ["N", 0.9964, 0.3334, 0.0112], ["Ga", 0.1662, 0.6656, 0.0567], ["Ga", 0.3331, 0.0001, 0.0568], ["Ga", 0.1669, 0.167, 0.0564], ["Ga", 0.3329, 0.5005, 0.0567], ["Ga", 0.4985, 0.8323, 0.0567], ["Ga", 0.5007, 0.3345, 0.057], ["Ga", 0.667, 0.6673, 0.057], ["Ga", 0.8338, 0.0006, 0.0564], ["Ga", 0.667, 0.1678, 0.0561], ["Ga", 0.8332, 0.5003, 0.0565], ["Ga", 0.9998, 0.8327, 0.0565], ["Ga", 0.9994, 0.3335, 0.0553], ["N", 0.0, 0.5, 0.0705], ["N", 0.1667, 0.8333, 0.0705], ["N", 0.0, 0.0, 0.0705], ["N", 0.1667, 0.3333, 0.0705], ["N", 0.3333, 0.6667, 0.0705], ["N", 0.3333, 0.1667, 0.0705], ["N", 0.5, 0.5, 0.0705], ["N", 0.6667, 0.8333, 0.0705], ["N", 0.5, 0.0, 0.0705], ["N", 0.6667, 0.3333, 0.0705], ["N", 0.8333, 0.6667, 0.0705], ["N", 0.8333, 0.1667, 0.0705], ["Ga", 0.0, 0.5, 0.113], ["Ga", 0.1667, 0.8333, 0.113], ["Ga", 0.0, 0.0, 0.113], ["Ga", 0.1667, 0.3333, 0.113], ["Ga", 0.3333, 0.6667, 0.113], ["Ga", 0.3333, 0.1667, 0.113], ["Ga", 0.5, 0.5, 0.113], ["Ga", 0.6667, 0.8333, 0.113], ["Ga", 0.5, 0.0, 0.113], ["Ga", 0.6667, 0.3333, 0.113], ["Ga", 0.8333, 0.6667, 0.113], ["Ga", 0.8333, 0.1667, 0.113], ["N", 0.1667, 0.6667, 0.127], ["N", 0.3333, 1.0, 0.127], ["N", 0.1667, 0.1667, 0.127], ["N", 0.3333, 0.5, 0.127], ["N", 0.5, 0.8333, 0.127], ["N", 0.5, 0.3333, 0.127], ["N", 0.6667, 0.6667, 0.127], ["N", 0.8333, 1.0, 0.127], ["N", 0.6667, 0.1667, 0.127], ["N", 0.8333, 0.5, 0.127], ["N", 0.0, 0.8333, 0.127], ["N", 1.0, 0.3333, 0.127], ["Ga", 0.1667, 0.6667, 0.1696], ["Ga", 0.3333, 1.0, 0.1696], ["Ga", 0.1667, 0.1667, 0.1696], ["Ga", 0.3333, 0.5, 0.1696], ["Ga", 0.5, 0.8333, 0.1696], ["Ga", 0.5, 0.3333, 0.1696], ["Ga", 0.6667, 0.6667, 0.1696], ["Ga", 0.8333, 1.0, 0.1696], ["Ga", 0.6667, 0.1667, 0.1696], ["Ga", 0.8333, 0.5, 0.1696], ["Ga", 0.0, 0.8333, 0.1696], ["Ga", 1.0, 0.3333, 0.1696], ["N", 0.0, 0.5, 0.1835], ["N", 0.1667, 0.8333, 0.1835], ["N", 0.0, 0.0, 0.1835], ["N", 0.1667, 0.3333, 0.1835], ["N", 0.3333, 0.6667, 0.1835], ["N", 0.3333, 0.1667, 0.1835], ["N", 0.5, 0.5, 0.1835], ["N", 0.6667, 0.8333, 0.1835], ["N", 0.5, 0.0, 0.1835], ["N", 0.6667, 0.3333, 0.1835], ["N", 0.8333, 0.6667, 0.1835], ["N", 0.8333, 0.1667, 0.1835], ["Ga", 0.0, 0.5, 0.2261], ["Ga", 0.1667, 0.8333, 0.2261], ["Ga", 0.0, 0.0, 0.2261], ["Ga", 0.1667, 0.3333, 0.2261], ["Ga", 0.3333, 0.6667, 0.2261], ["Ga", 0.3333, 0.1667, 0.2261], ["Ga", 0.5, 0.5, 0.2261], ["Ga", 0.6667, 0.8333, 0.2261], ["Ga", 0.5, 0.0, 0.2261], ["Ga", 0.6667, 0.3333, 0.2261], ["Ga", 0.8333, 0.6667, 0.2261], ["Ga", 0.8333, 0.1667, 0.2261], ["N", 0.1667, 0.6667, 0.24], ["N", 0.3333, 1.0, 0.24], ["N", 0.1667, 0.1667, 0.24], ["N", 0.3333, 0.5, 0.24], ["N", 0.5, 0.8333, 0.24], ["N", 0.5, 0.3333, 0.24], ["N", 0.6667, 0.6667, 0.24], ["N", 0.8333, 1.0, 0.24], ["N", 0.6667, 0.1667, 0.24], ["N", 0.8333, 0.5, 0.24], ["N", 0.0, 0.8333, 0.24], ["N", 1.0, 0.3333, 0.24], ["H", 0.3333, 1.0, 0.2622], ["H", 0.1667, 0.1667, 0.2622], ["H", 0.3333, 0.5, 0.2622], ["H", 0.5, 0.8333, 0.2622], ["H", 0.6667, 0.6667, 0.2622], ["H", 0.6667, 0.1667, 0.2622], ["H", 0.8333, 0.5, 0.2622], ["H", 0.0, 0.8333, 0.2622], ["H", 1.0, 0.3333, 0.2622], ["O", 0.2006, 0.4204, 0.7562], ["Ta", 0.1568, 0.6705, 0.935], ["O", 0.9143, 0.3576, 0.8522], ["O", 0.8661, 0.7024, 0.6503], ["O", 0.5032, 0.5513, 0.9623], ["Ta", 0.1987, 0.308, 0.7895], ["O", 0.4044, 0.4407, 0.7879], ["O", 0.6681, 0.3783, 0.9599], ["Ta", 0.8461, 0.22, 0.8182], ["O", 0.677, 0.6636, 0.8149], ["O", 0.0037, 0.7422, 0.9218], ["O", 0.0428, 0.2866, 0.8074], ["Ta", 0.1989, 0.0065, 0.6813], ["O", 0.8921, 0.8876, 0.8179], ["Si", 0.5183, 0.1744, 0.8329], ["O", 0.7099, 0.5846, 0.9112], ["O", 0.3991, 0.4634, 0.7268], ["Si", 0.6483, 0.9922, 0.948], ["Ta", 0.3322, 0.4817, 0.9338], ["O", 0.5637, 0.9226, 0.6931], ["O", 0.1669, 0.8381, 0.65], ["O", 0.3147, 0.9457, 0.6966], ["O", 0.6048, 0.3985, 0.7038], ["Ta", 0.9527, 0.8481, 0.7352], ["O", 0.1516, 0.329, 0.8645], ["O", 0.7568, 0.1212, 0.6527], ["Ta", 0.0096, 0.1614, 0.8775], ["O", 0.3916, 0.1987, 0.9636], ["O", 0.8581, 0.8921, 0.762], ["O", 0.2251, 0.1826, 0.8155], ["O", 0.793, 0.1228, 0.9591], ["Ta", 0.0212, 0.6595, 0.6712], ["O", 0.1622, 0.6729, 0.6955], ["Ta", 0.4986, 0.2689, 0.9304], ["O", 0.8099, 0.8594, 0.917], ["O", 0.7905, 0.3859, 0.7456], ["Ta", 0.7589, 0.3544, 0.7065], ["O", 0.8953, 0.3974, 0.7964], ["O", 0.3776, 0.7074, 0.7236], ["O", 0.1967, 0.5895, 0.8514], ["Ta", 0.4982, 0.32, 0.6707], ["O", 0.7806, 0.0504, 0.7956], ["Si", 0.9545, 0.2072, 0.6783], ["O", 0.4285, 0.0963, 0.914], ["Ta", 0.4515, 0.9493, 0.8915], ["O", 0.6454, 0.3364, 0.6477], ["O", 0.7983, 0.6619, 0.9603], ["O", 0.3287, 0.639, 0.7924], ["Ta", 0.233, 0.2852, 0.7237], ["O", 0.1866, 0.8039, 0.9629], ["O", 0.6913, 0.3496, 0.9102], ["O", 0.2874, 0.6302, 0.9591], ["O", 0.1166, 0.9321, 0.7857], ["O", 0.1326, 0.9204, 0.8366], ["O", 0.9747, 0.5292, 0.9589], ["Si", 0.6122, 0.057, 0.6714], ["O", 0.0391, 0.9903, 0.6519], ["O", 0.5801, 0.7264, 0.766], ["Ta", 0.6539, 0.6892, 0.9345], ["O", 0.2053, 0.5163, 0.9118], ["O", 0.4317, 0.5431, 0.841], ["O", 0.8703, 0.5385, 0.695], ["O", 0.6529, 0.8477, 0.9602], ["O", 0.3359, 0.1437, 0.6502], ["Ta", 0.8487, 0.5179, 0.7788], ["Ta", 0.82, 0.5127, 0.9295], ["O", 0.1088, 0.0303, 0.718], ["O", 0.0283, 0.9856, 0.9612], ["O", 0.8882, 0.0422, 0.6867], ["O", 0.1737, 0.1829, 0.7599], ["O", 0.9392, 0.67, 0.808], ["O", 0.213, 0.3524, 0.9609], ["O", 0.8693, 0.1046, 0.8496], ["Ta", 0.3631, 0.797, 0.6873], ["O", 0.9843, 0.5293, 0.9046], ["Si", 0.0031, 0.8352, 0.8126], ["O", 0.0218, 0.2453, 0.6453], ["Si", 0.2275, 0.0381, 0.8113], ["O", 0.6621, 0.1923, 0.8209], ["O", 0.4693, 0.451, 0.6518], ["Ta", 0.7261, 0.8541, 0.7958], ["O", 0.5142, 0.989, 0.9623], ["O", 0.4786, 0.9854, 0.6494], ["O", 0.3901, 0.0813, 0.8101], ["O", 0.0742, 0.0443, 0.8967], ["Ta", 0.3966, 0.6048, 0.7534], ["Ta", 0.5431, 0.4817, 0.8164], ["O", 0.6032, 0.1743, 0.6917], ["O", 0.3514, 0.6971, 0.6538], ["Ta", 0.8553, 0.8621, 0.6723], ["O", 0.4827, 0.0825, 0.8621], ["O", 0.28, 0.8085, 0.9085], ["O", 0.4331, 0.8196, 0.8636], ["O", 0.7036, 0.8247, 0.6498], ["O", 0.3256, 0.2144, 0.6987], ["O", 0.5301, 0.327, 0.8388], ["O", 0.936, 0.6825, 0.7507], ["O", 0.4953, 0.6508, 0.9142], ["O", 0.0229, 0.8242, 0.6932], ["O", 0.4001, 0.3622, 0.9175], ["Ta", 0.0657, 0.4516, 0.8764], ["Ta", 0.9907, 0.9036, 0.9252], ["O", 0.9629, 0.2532, 0.903], ["O", 0.6658, 0.4529, 0.789], ["O", 0.8829, 0.2885, 0.6948], ["O", 0.568, 0.8221, 0.819], ["O", 0.105, 0.2835, 0.6984], ["Ta", 0.3866, 0.6798, 0.8322], ["O", 0.7949, 0.7838, 0.7102], ["O", 0.6115, 0.9767, 0.913], ["O", 0.0069, 0.525, 0.6456]]}, "structure_after_r2scan": {"lattice_angstrom": [[9.567, 5.524, 0.0], [-9.567, 5.524, 0.0], [0.0, 0.0, 45.948]], "sites_fractional": [["Ga", 0.0012, 0.5005, 0.6067], ["Ga", 0.1692, 0.8347, 0.6095], ["Ga", 0.0097, 0.0017, 0.6112], ["Ga", 0.1513, 0.3249, 0.6128], ["Ga", 0.3363, 0.6699, 0.6134], ["Ga", 0.3348, 0.163, 0.6093], ["Ga", 0.4955, 0.4946, 0.6117], ["Ga", 0.6724, 0.8328, 0.6108], ["Ga", 0.5001, 0.9994, 0.6092], ["Ga", 0.6674, 0.3328, 0.6079], ["Ga", 0.8359, 0.6682, 0.6111], ["Ga", 0.8284, 0.1624, 0.6125], ["N", 0.1736, 0.6699, 0.5961], ["N", 0.3339, 0.9985, 0.5953], ["N", 0.1701, 0.1697, 0.5973], ["N", 0.3259, 0.4958, 0.6], ["N", 0.5045, 0.8314, 0.5974], ["N", 0.4979, 0.3319, 0.5959], ["N", 0.664, 0.6609, 0.5976], ["N", 0.8403, 0.0014, 0.5977], ["N", 0.6665, 0.1656, 0.5956], ["N", 0.833, 0.5023, 0.5958], ["N", 0.0019, 0.8338, 0.5959], ["N", 0.9922, 0.329, 0.5959], ["Ga", 0.169, 0.6682, 0.554], ["Ga", 0.3334, 0.9998, 0.5535], ["Ga", 0.1669, 0.1672, 0.5545], ["Ga", 0.3316, 0.4994, 0.5557], ["Ga", 0.5005, 0.8325, 0.5547], ["Ga", 0.4994, 0.3334, 0.5538], ["Ga", 0.6664, 0.6656, 0.5547], ["Ga", 0.8347, 0.0008, 0.5549], ["Ga", 0.6672, 0.1664, 0.5538], ["Ga", 0.833, 0.501, 0.5537], ["Ga", 0.0001, 0.8335, 0.554], ["Ga", 0.9985, 0.3317, 0.554], ["N", 0.0, 0.5, 0.5402], ["N", 0.1667, 0.8333, 0.5402], ["N", 0.0, 0.0, 0.5402], ["N", 0.1667, 0.3333, 0.5402], ["N", 0.3333, 0.6667, 0.5402], ["N", 0.3333, 0.1667, 0.5402], ["N", 0.5, 0.5, 0.5402], ["N", 0.6667, 0.8333, 0.5402], ["N", 0.5, 0.0, 0.5402], ["N", 0.6667, 0.3333, 0.5402], ["N", 0.8333, 0.6667, 0.5402], ["N", 0.8333, 0.1667, 0.5402], ["Ga", 0.0, 0.5, 0.4976], ["Ga", 0.1667, 0.8333, 0.4976], ["Ga", 0.0, 0.0, 0.4976], ["Ga", 0.1667, 0.3333, 0.4976], ["Ga", 0.3333, 0.6667, 0.4976], ["Ga", 0.3333, 0.1667, 0.4976], ["Ga", 0.5, 0.5, 0.4976], ["Ga", 0.6667, 0.8333, 0.4976], ["Ga", 0.5, 0.0, 0.4976], ["Ga", 0.6667, 0.3333, 0.4976], ["Ga", 0.8333, 0.6667, 0.4976], ["Ga", 0.8333, 0.1667, 0.4976], ["N", 0.1667, 0.6667, 0.4837], ["N", 0.3333, 1.0, 0.4837], ["N", 0.1667, 0.1667, 0.4837], ["N", 0.3333, 0.5, 0.4837], ["N", 0.5, 0.8333, 0.4837], ["N", 0.5, 0.3333, 0.4837], ["N", 0.6667, 0.6667, 0.4837], ["N", 0.8333, 1.0, 0.4837], ["N", 0.6667, 0.1667, 0.4837], ["N", 0.8333, 0.5, 0.4837], ["N", 0.0, 0.8333, 0.4837], ["N", 1.0, 0.3333, 0.4837], ["Ga", 0.1667, 0.6667, 0.4411], ["Ga", 0.3333, 1.0, 0.4411], ["Ga", 0.1667, 0.1667, 0.4411], ["Ga", 0.3333, 0.5, 0.4411], ["Ga", 0.5, 0.8333, 0.4411], ["Ga", 0.5, 0.3333, 0.4411], ["Ga", 0.6667, 0.6667, 0.4411], ["Ga", 0.8333, 1.0, 0.4411], ["Ga", 0.6667, 0.1667, 0.4411], ["Ga", 0.8333, 0.5, 0.4411], ["Ga", 0.0, 0.8333, 0.4411], ["Ga", 1.0, 0.3333, 0.4411], ["N", 0.0, 0.5, 0.4271], ["N", 0.1667, 0.8333, 0.4271], ["N", 0.0, 0.0, 0.4271], ["N", 0.1667, 0.3333, 0.4271], ["N", 0.3333, 0.6667, 0.4271], ["N", 0.3333, 0.1667, 0.4271], ["N", 0.5, 0.5, 0.4271], ["N", 0.6667, 0.8333, 0.4271], ["N", 0.5, 0.0, 0.4271], ["N", 0.6667, 0.3333, 0.4271], ["N", 0.8333, 0.6667, 0.4271], ["N", 0.8333, 0.1667, 0.4271], ["Ga", 0.0, 0.5, 0.3845], ["Ga", 0.1667, 0.8333, 0.3845], ["Ga", 0.0, 0.0, 0.3845], ["Ga", 0.1667, 0.3333, 0.3845], ["Ga", 0.3333, 0.6667, 0.3845], ["Ga", 0.3333, 0.1667, 0.3845], ["Ga", 0.5, 0.5, 0.3845], ["Ga", 0.6667, 0.8333, 0.3845], ["Ga", 0.5, 0.0, 0.3845], ["Ga", 0.6667, 0.3333, 0.3845], ["Ga", 0.8333, 0.6667, 0.3845], ["Ga", 0.8333, 0.1667, 0.3845], ["N", 0.1667, 0.6667, 0.3706], ["N", 0.3333, 1.0, 0.3706], ["N", 0.1667, 0.1667, 0.3706], ["N", 0.3333, 0.5, 0.3706], ["N", 0.5, 0.8333, 0.3706], ["N", 0.5, 0.3333, 0.3706], ["N", 0.6667, 0.6667, 0.3706], ["N", 0.8333, 1.0, 0.3706], ["N", 0.6667, 0.1667, 0.3706], ["N", 0.8333, 0.5, 0.3706], ["N", 0.0, 0.8333, 0.3706], ["N", 1.0, 0.3333, 0.3706], ["H", 0.3333, 1.0, 0.3484], ["H", 0.1667, 0.1667, 0.3484], ["H", 0.3333, 0.5, 0.3484], ["H", 0.5, 0.8333, 0.3484], ["H", 0.6667, 0.6667, 0.3484], ["H", 0.6667, 0.1667, 0.3484], ["H", 0.8333, 0.5, 0.3484], ["H", 0.0, 0.8333, 0.3484], ["H", 1.0, 0.3333, 0.3484], ["Ga", 0.9962, 0.5025, 0.9993], ["Ga", 0.1681, 0.831, 0.0007], ["Ga", 0.0034, 0.9989, 0.0006], ["Ga", 0.17, 0.3344, 0.9997], ["Ga", 0.3288, 0.6646, 0.9995], ["Ga", 0.338, 0.1704, 0.0007], ["Ga", 0.5004, 0.505, 0.002], ["Ga", 0.665, 0.8354, 0.0017], ["Ga", 0.4981, 0.0006, 0.0006], ["Ga", 0.6657, 0.3392, 0.9998], ["Ga", 0.8318, 0.6681, 0.0003], ["Ga", 0.8295, 0.1644, 0.9979], ["N", 0.164, 0.6627, 0.0147], ["N", 0.3324, 0.0004, 0.0141], ["N", 0.1687, 0.1673, 0.0137], ["N", 0.3324, 0.5017, 0.0147], ["N", 0.4959, 0.8308, 0.0143], ["N", 0.5019, 0.3397, 0.0149], ["N", 0.6679, 0.6713, 0.0148], ["N", 0.8361, 0.0014, 0.0136], ["N", 0.6667, 0.1714, 0.0134], ["N", 0.8324, 0.5024, 0.0142], ["N", 0.0011, 0.8313, 0.0141], ["N", 0.9985, 0.3329, 0.0112], ["Ga", 0.1664, 0.6658, 0.0566], ["Ga", 0.3332, 0.9999, 0.0565], ["Ga", 0.1673, 0.167, 0.0563], ["Ga", 0.3331, 0.5006, 0.0567], ["Ga", 0.4987, 0.8323, 0.0566], ["Ga", 0.5007, 0.3343, 0.0569], ["Ga", 0.6672, 0.6674, 0.057], ["Ga", 0.8341, 0.0007, 0.0563], ["Ga", 0.667, 0.1678, 0.056], ["Ga", 0.8333, 0.5003, 0.0565], ["Ga", 0.0002, 0.8327, 0.0565], ["Ga", 0.9996, 0.3333, 0.0553], ["N", 0.0, 0.5, 0.0705], ["N", 0.1667, 0.8333, 0.0705], ["N", 0.0, 0.0, 0.0705], ["N", 0.1667, 0.3333, 0.0705], ["N", 0.3333, 0.6667, 0.0705], ["N", 0.3333, 0.1667, 0.0705], ["N", 0.5, 0.5, 0.0705], ["N", 0.6667, 0.8333, 0.0705], ["N", 0.5, 0.0, 0.0705], ["N", 0.6667, 0.3333, 0.0705], ["N", 0.8333, 0.6667, 0.0705], ["N", 0.8333, 0.1667, 0.0705], ["Ga", 0.0, 0.5, 0.113], ["Ga", 0.1667, 0.8333, 0.113], ["Ga", 0.0, 0.0, 0.113], ["Ga", 0.1667, 0.3333, 0.113], ["Ga", 0.3333, 0.6667, 0.113], ["Ga", 0.3333, 0.1667, 0.113], ["Ga", 0.5, 0.5, 0.113], ["Ga", 0.6667, 0.8333, 0.113], ["Ga", 0.5, 0.0, 0.113], ["Ga", 0.6667, 0.3333, 0.113], ["Ga", 0.8333, 0.6667, 0.113], ["Ga", 0.8333, 0.1667, 0.113], ["N", 0.1667, 0.6667, 0.127], ["N", 0.3333, 1.0, 0.127], ["N", 0.1667, 0.1667, 0.127], ["N", 0.3333, 0.5, 0.127], ["N", 0.5, 0.8333, 0.127], ["N", 0.5, 0.3333, 0.127], ["N", 0.6667, 0.6667, 0.127], ["N", 0.8333, 1.0, 0.127], ["N", 0.6667, 0.1667, 0.127], ["N", 0.8333, 0.5, 0.127], ["N", 0.0, 0.8333, 0.127], ["N", 1.0, 0.3333, 0.127], ["Ga", 0.1667, 0.6667, 0.1696], ["Ga", 0.3333, 1.0, 0.1696], ["Ga", 0.1667, 0.1667, 0.1696], ["Ga", 0.3333, 0.5, 0.1696], ["Ga", 0.5, 0.8333, 0.1696], ["Ga", 0.5, 0.3333, 0.1696], ["Ga", 0.6667, 0.6667, 0.1696], ["Ga", 0.8333, 1.0, 0.1696], ["Ga", 0.6667, 0.1667, 0.1696], ["Ga", 0.8333, 0.5, 0.1696], ["Ga", 0.0, 0.8333, 0.1696], ["Ga", 1.0, 0.3333, 0.1696], ["N", 0.0, 0.5, 0.1835], ["N", 0.1667, 0.8333, 0.1835], ["N", 0.0, 0.0, 0.1835], ["N", 0.1667, 0.3333, 0.1835], ["N", 0.3333, 0.6667, 0.1835], ["N", 0.3333, 0.1667, 0.1835], ["N", 0.5, 0.5, 0.1835], ["N", 0.6667, 0.8333, 0.1835], ["N", 0.5, 0.0, 0.1835], ["N", 0.6667, 0.3333, 0.1835], ["N", 0.8333, 0.6667, 0.1835], ["N", 0.8333, 0.1667, 0.1835], ["Ga", 0.0, 0.5, 0.2261], ["Ga", 0.1667, 0.8333, 0.2261], ["Ga", 0.0, 0.0, 0.2261], ["Ga", 0.1667, 0.3333, 0.2261], ["Ga", 0.3333, 0.6667, 0.2261], ["Ga", 0.3333, 0.1667, 0.2261], ["Ga", 0.5, 0.5, 0.2261], ["Ga", 0.6667, 0.8333, 0.2261], ["Ga", 0.5, 0.0, 0.2261], ["Ga", 0.6667, 0.3333, 0.2261], ["Ga", 0.8333, 0.6667, 0.2261], ["Ga", 0.8333, 0.1667, 0.2261], ["N", 0.1667, 0.6667, 0.24], ["N", 0.3333, 1.0, 0.24], ["N", 0.1667, 0.1667, 0.24], ["N", 0.3333, 0.5, 0.24], ["N", 0.5, 0.8333, 0.24], ["N", 0.5, 0.3333, 0.24], ["N", 0.6667, 0.6667, 0.24], ["N", 0.8333, 1.0, 0.24], ["N", 0.6667, 0.1667, 0.24], ["N", 0.8333, 0.5, 0.24], ["N", 0.0, 0.8333, 0.24], ["N", 1.0, 0.3333, 0.24], ["H", 0.3333, 1.0, 0.2622], ["H", 0.1667, 0.1667, 0.2622], ["H", 0.3333, 0.5, 0.2622], ["H", 0.5, 0.8333, 0.2622], ["H", 0.6667, 0.6667, 0.2622], ["H", 0.6667, 0.1667, 0.2622], ["H", 0.8333, 0.5, 0.2622], ["H", 0.0, 0.8333, 0.2622], ["H", 1.0, 0.3333, 0.2622], ["O", 0.215, 0.4056, 0.7568], ["Ta", 0.1606, 0.6647, 0.935], ["O", 0.9227, 0.3474, 0.8527], ["O", 0.8768, 0.7032, 0.6507], ["O", 0.5078, 0.5478, 0.9622], ["Ta", 0.2113, 0.3008, 0.792], ["O", 0.4194, 0.4288, 0.7886], ["O", 0.6743, 0.3783, 0.9597], ["Ta", 0.8537, 0.2086, 0.8191], ["O", 0.6906, 0.6542, 0.8171], ["O", 0.002, 0.7289, 0.9209], ["O", 0.049, 0.2772, 0.8071], ["Ta", 0.2154, 0.0068, 0.6813], ["O", 0.9051, 0.878, 0.8186], ["Si", 0.5239, 0.1621, 0.833], ["O", 0.711, 0.5773, 0.9116], ["O", 0.4165, 0.448, 0.7286], ["Si", 0.6524, 0.99, 0.9478], ["Ta", 0.3391, 0.4757, 0.9338], ["O", 0.5724, 0.9171, 0.6913], ["O", 0.176, 0.84, 0.6499], ["O", 0.3276, 0.9419, 0.6962], ["O", 0.6186, 0.3965, 0.7033], ["Ta", 0.9657, 0.846, 0.736], ["O", 0.1618, 0.3212, 0.8645], ["O", 0.7631, 0.1179, 0.6506], ["Ta", 0.0221, 0.1524, 0.8782], ["O", 0.3975, 0.1946, 0.9631], ["O", 0.8684, 0.8856, 0.763], ["O", 0.2304, 0.1711, 0.818], ["O", 0.7953, 0.1232, 0.9589], ["Ta", 0.0303, 0.6618, 0.6714], ["O", 0.1716, 0.6728, 0.6958], ["Ta", 0.5068, 0.2665, 0.9301], ["O", 0.8158, 0.8548, 0.9161], ["O", 0.8055, 0.3815, 0.7451], ["Ta", 0.7729, 0.3528, 0.7058], ["O", 0.8959, 0.3825, 0.7969], ["O", 0.3901, 0.6914, 0.7238], ["O", 0.2044, 0.5789, 0.8516], ["Ta", 0.5071, 0.3243, 0.6706], ["O", 0.7892, 0.0384, 0.7967], ["Si", 0.9805, 0.2152, 0.6794], ["O", 0.4428, 0.0966, 0.9135], ["Ta", 0.4558, 0.9393, 0.8914], ["O", 0.6491, 0.331, 0.6475], ["O", 0.8064, 0.6682, 0.9603], ["O", 0.3387, 0.6195, 0.793], ["Ta", 0.2424, 0.2672, 0.7264], ["O", 0.1855, 0.8012, 0.9621], ["O", 0.7009, 0.3461, 0.9097], ["O", 0.2907, 0.6286, 0.9592], ["O", 0.1271, 0.924, 0.7859], ["O", 0.1456, 0.9082, 0.8366], ["O", 0.9788, 0.5253, 0.9589], ["Si", 0.6218, 0.0542, 0.6702], ["O", 0.0492, 0.9905, 0.6517], ["O", 0.5932, 0.7124, 0.7671], ["Ta", 0.6601, 0.6877, 0.9343], ["O", 0.2121, 0.5113, 0.9121], ["O", 0.4401, 0.5311, 0.8414], ["O", 0.8808, 0.5392, 0.6951], ["O", 0.6587, 0.8468, 0.96], ["O", 0.3432, 0.1475, 0.65], ["Ta", 0.8581, 0.5084, 0.7786], ["Ta", 0.8273, 0.5089, 0.929], ["O", 0.1264, 0.0347, 0.7189], ["O", 0.0314, 0.9821, 0.9614], ["O", 0.9022, 0.0477, 0.6865], ["O", 0.1832, 0.1704, 0.7633], ["O", 0.9521, 0.6603, 0.8077], ["O", 0.218, 0.3486, 0.961], ["O", 0.8828, 0.0963, 0.8503], ["Ta", 0.3726, 0.786, 0.6887], ["O", 0.9917, 0.5206, 0.9047], ["Si", 0.0153, 0.8246, 0.8129], ["O", 0.0524, 0.2569, 0.6476], ["Si", 0.2367, 0.0295, 0.8117], ["O", 0.6672, 0.1746, 0.8222], ["O", 0.4821, 0.4576, 0.6519], ["Ta", 0.7375, 0.843, 0.797], ["O", 0.517, 0.9852, 0.9619], ["O", 0.4878, 0.9925, 0.6485], ["O", 0.4001, 0.0775, 0.8087], ["O", 0.0833, 0.0327, 0.8977], ["Ta", 0.4119, 0.5881, 0.7536], ["Ta", 0.5559, 0.4724, 0.8176], ["O", 0.6224, 0.1708, 0.6922], ["O", 0.3592, 0.6946, 0.654], ["Ta", 0.8687, 0.8668, 0.6726], ["O", 0.4741, 0.0645, 0.8614], ["O", 0.2827, 0.8025, 0.9082], ["O", 0.4429, 0.8092, 0.8643], ["O", 0.7185, 0.8285, 0.6495], ["O", 0.342, 0.2098, 0.6992], ["O", 0.5425, 0.3166, 0.8394], ["O", 0.9436, 0.678, 0.7506], ["O", 0.4995, 0.6466, 0.9143], ["O", 0.0372, 0.8288, 0.6937], ["O", 0.4036, 0.3564, 0.917], ["Ta", 0.0739, 0.4411, 0.8769], ["Ta", 0.9936, 0.8936, 0.9261], ["O", 0.9745, 0.2462, 0.9032], ["O", 0.6763, 0.4472, 0.7886], ["O", 0.904, 0.2965, 0.693], ["O", 0.5761, 0.808, 0.8195], ["O", 0.1202, 0.2791, 0.7018], ["Ta", 0.3947, 0.6674, 0.8326], ["O", 0.8103, 0.7871, 0.7105], ["O", 0.6184, 0.9719, 0.9128], ["O", 0.0158, 0.5287, 0.6455]]}, "definitions": "The barrier for holes is the channel's valence edge less the insulator's, and that for electrons is the insulator's conduction edge less the channel's. By our own rule, the glass's valence edge passes over one filled level for every 20 anions, which in oxides usually puts it 0.2 to 0.7 eV under the highest, and with nitrogen can put it further. Its conduction edge passes over up to as many empty levels that are spread over fewer than ten atoms.", "run_times": ["r²SCAN and HSE06 on the channel's crystal (4 atoms): 11 s on 16 vCPUs (Intel Xeon).", "melt, quench and vibrations of the glass with PET-MAD, 6 runs (102 atoms): 1,055 to 2,287 s each on 4 vCPUs (AMD EPYC, Intel Xeon).", "r²SCAN relaxation of the glass in the DFT code, 6 runs (102 atoms): 179 to 364 s each on 16 vCPUs (AMD EPYC, Intel Xeon).", "levels of the glass in the DFT code, once with HSE06 and twice with dielectric-dependent PBE0, 6 runs (102 atoms): 189 to 661 s each on 16 vCPUs (AMD EPYC, Intel Xeon).", "melt and quench of the insulator on the channel with PET-MAD, 10 runs (279 atoms): 1,370 to 1,750 s each on 16 vCPUs (AMD EPYC).", "r²SCAN relaxation of the stack in the DFT code, 10 runs (369 atoms): 388 to 799 s each on 16 vCPUs (AMD EPYC, Intel Xeon)."]}